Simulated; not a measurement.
{"formula": "GaPu3S6", "space_group": "Cmc2_1", "property": "electric field gradients and quadrupole couplings", "method": {"name": "r²SCAN", "program": "dft", "known_error": "In our tests on 74 crystals, none a known magnet or with a U, 83 quadrupole couplings lay typically 10% from the measured ones, but small ones can be far off, and in four salts with nearly degenerate d orbitals Fe's Mössbauer splittings were mostly 1.6 to 3 times too large."}, "notes": ["The gradients are for atoms at rest. Vzz is the tensor's principal value of largest size. A coupling is the size of eQVzz/h, for the isotope's tabulated quadrupole moment Q (Stone, IAEA, INDC(NDS)-0833, 2021). A site's number counts its element's sites in the structure's order.", "Spin–orbit coupling is left out, which can move the gradients at and beside Pu. In our tests it moved some heavy elements' by next to nothing, and Bi's in Bi₂Se₃ by over half.", "The gradients are those of the magnetic state, whose order, uneven filling of the orbitals or slight distortion can give a site a gradient or an asymmetry that the structure's symmetry forbids. Where it makes a site's atoms differ, the largest is given. An NQR line leaves out the hyperfine field of that order, which would split it.", "The remaining notes are on the crystal's structure and ground state.", "A partly filled 5f shell has several states in r²SCAN, and a calculation can end in one that is up to 0.1 eV per atom above the lowest, with another gap and another ranking of the magnetic orders.", "r²SCAN puts the filled 5f levels of plutonium too high and the empty ones too low, so the real gap may be much wider than r²SCAN's.", "r²SCAN can choose the wrong magnetic order, or give one to a crystal that really has none."], "caution": "Some of these results are doubtful; see the notes after them.", "structure": {"cell": {"a": 10.848, "b": 13.625, "c": 6.572}, "sites": [["Ga", "4a", 0, 0.1955, 0], ["Pu", "4a", 0, 0.3938, 0.3881], ["Pu", "8b", 0.1863, 0.101, 0.453], ["S", "4a", 0, 0.0403, 0.1365], ["S", "4a", 0, 0.2139, 0.6568], ["S", "8b", 0.16, 0.4775, 0.6705], ["S", "8b", 0.1635, 0.2632, 0.1684]], "relaxed_in": "r²SCAN", "starting_structure": "a calculated one from the Alexandria database"}, "values": {"sites": {"Ga": {"Vzz_1e21_V_per_m2": -1.87, "asymmetry": 0.19, "Vzz_axis": "towards a neighbouring S", "isotope": "69Ga", "quadrupole_coupling_size_MHz": 7.72, "highest_NQR_line_MHz": 3.88}, "Pu1": {"Vzz_1e21_V_per_m2": null}, "Pu2": {"Vzz_1e21_V_per_m2": null}, "S1": {"Vzz_1e21_V_per_m2": 6.37, "asymmetry": 0.11, "isotope": "33S", "quadrupole_coupling_size_MHz": 10.7, "highest_NQR_line_MHz": 5.36}, "S2": {"Vzz_1e21_V_per_m2": 10.2, "asymmetry": 0.07, "isotope": "33S", "quadrupole_coupling_size_MHz": 17.0, "highest_NQR_line_MHz": 8.53}, "S3": {"Vzz_1e21_V_per_m2": 0.75, "asymmetry": 0.61, "isotope": "33S", "quadrupole_coupling_size_MHz": 1.25, "highest_NQR_line_MHz": 0.663}, "S4": {"Vzz_1e21_V_per_m2": 7.22, "asymmetry": 0.18, "isotope": "33S", "quadrupole_coupling_size_MHz": 12.1, "highest_NQR_line_MHz": 6.09}}}, "ground_state": {"method": "r²SCAN", "program": "dft", "energy_above_hull_meV_per_atom": 0, "magnetic_order": "ferromagnetic"}, "notes_on_the_results": {"notes": ["In 10²¹ V/m², Vzz comes out as +15.3 (asymmetry 0.34) at Pu1 and +19.1 (asymmetry 0.62) at Pu2. That isn't given as a value, since the f shell may be partly filled, and this calculation can't be relied on for which of its orbitals are filled.", "By Löwdin's projections, Ga's p orbital along the axis of Vzz holds 0.59 electrons, and the two across it 0.55 each on average. These counts move charge from anions to cations, so they compare only between sites with like neighbours, and to about 0.03 electron. In our tests an imbalance of under 0.2 electron followed the gradient poorly.", "The remaining notes are on the crystal's structure and ground state.", "The ground state's moments on plutonium are the spins alone, without the orbital moments that spin–orbit coupling brings. The real moments on plutonium, and their order, may be quite different, or they may vanish."]}, "run_times": {"this_property": ["r²SCAN single point with electric field gradients (20 atoms, 96 k-points, spin-polarised): 4.1 min on 16 vCPUs (Intel Xeon).", "r²SCAN single point (20 atoms, 96 k-points, spin-polarised): 8.1 min on 16 vCPUs (Intel Xeon).", "Together these used 3.2 vCPU-hours."]}}